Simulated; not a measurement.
{"formula": "MgCrSi4O10", "space_group": "P4/ncc", "property": "magnetic ground state among collinear orders", "method": {"name": "r²SCAN+U (U = 1 eV on Cr)", "program": "dft", "known_error": "On oxides and halides with a U in our tests, it told rightly whether a magnet has a net moment or is an antiferromagnet in 158 of 184, missed measured ordered moments by 0.3 μB on average, and gave an order to 10 of 11 that really have none. Its competing phases and elements may have used any of our builds. Put on one zero, their energies agreed within 0.13 meV per atom in nine of ten, but about one magnetic run in fifty ended in another state."}, "notes": ["The moments are spins alone, and a site's is that within a sphere whose radius is about 0.4 of its atom's shortest bond.", "In our tests on oxides, the gap in r²SCAN with a U missed measured ones by 0.5 eV on average, and was about as often too wide as too narrow."], "caution": "Some of these results are doubtful; see the notes after them.", "values": {"magnetic_order": "antiferromagnetic", "kind_of_order_is_decided_in_this_method": false, "net_moment_μB_per_formula_unit": 0.0, "site_moments_μB": {"Cr": [3.08, -3.08]}, "list_of_orders": [{"order": "the ground state's order (spins opposed in all of the Cr–Cr pairs at 5.51 Å, none at 7.24 Å, none at 7.36 Å and all at 7.38 Å)", "energy_meV_per_magnetic_atom": -0.4}, {"order": "spins opposed in all of the Cr–Cr pairs at 5.51 Å, none at 7.24 Å, all at 7.36 Å and none at 7.38 Å", "energy_meV_per_magnetic_atom": -0.3}, {"order": "spins opposed in half of the Cr–Cr pairs at 5.51 Å, none at 7.24 Å, half at 7.36 Å and half at 7.38 Å", "energy_meV_per_magnetic_atom": -0.2}, {"order": "spins opposed in half of the Cr–Cr pairs at 5.51 Å, half at 7.24 Å, all at 7.36 Å and half at 7.38 Å", "energy_meV_per_magnetic_atom": -0.2}, {"order": "parallel spins", "energy_meV_per_magnetic_atom": 0}]}, "structure": {"origin_choice": 2, "cell": {"a": 7.235, "c": 14.729}, "sites": [["Mg", "4b", 0.75, 0.25, 0], ["Cr", "4c", 0.25, 0.25, 0.0693], ["Si", "16g", 0.0103, 0.5888, 0.1443], ["O", "8f", 0.5579, 0.4421, 0.25], ["O", "16g", 0.0002, 0.1909, 0.8757], ["O", "16g", 0.0178, 0.6648, 0.4253]], "relaxed_in": "r²SCAN+U (U = 1 eV on Cr)", "starting_structure": "a calculated one from the Materials Project"}, "ground_state": {"method": "r²SCAN+U", "program": "dft", "energy_above_hull_meV_per_atom": 55}, "notes_on_the_results": {"notes": ["By their coarse meshes of k-points, the list's energies can be several meV off.", "The lowest orders that were compared lie within 1 meV per magnetic atom of each other, so in this method the crystal would order only below about 10 K, if at all, unless other pairs of spins couple more strongly.", "The lowest calculated mixture of competing phases rests on the fitted energy of Cr, with which that metal's compounds are usually off by 0.1 eV for each of its atoms, and seldom by over 0.3. Alloys and other metal-rich compounds of Cr are left out in r²SCAN+U, and one of them might lower the mixture.", "The magnetic order is undecided, since the lowest states are too close to rank with confidence. One of them has a net moment of 2.0 μB per formula unit, and the values are for another. Spins are opposed in all of the Cr–Cr pairs at 5.51 Å and in none at 7.24 Å. The spins form alternating (100) layers, 3.6 Å apart.", "This is the lowest state found from 12 collinear starts. The list's distances and energies, per Cr, are from rougher runs with fewer k-points, on the structure relaxed from parallel spins. With the full k-points, and relaxed only where that promised a gain, this state lies 0.4 meV per Cr below parallel spins. Relaxing this order promised next to no gain, so its structure is the one to which the parallel start relaxed. The gap depends on the order: in r²SCAN+U and on the same k-points, another state, with a net moment of 2.0 μB per formula unit, has a gap that is 0.12 eV narrower. In the rougher runs, an opposed order at −0.4 meV per Cr has a gap in r²SCAN+U that is 0.22 eV wider than parallel spins'. The list leaves out further states, from −0.2 up.", "The electrons with a U may settle in several states, and this is the lowest that a search found in this cell."]}}